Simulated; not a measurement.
{"formula": "YSiB", "space_group": "P-6m2", "property": "orbital make-up of the electronic states", "method": {"name": "r²SCAN, with Löwdin's projections of the states", "program": "our DFT code", "known_error": "In our tests on 61 crystals, our DFT code and VASP agreed within 0.05 eV on a centre and 1 point on a share nine times in ten, but another choice of orbitals often changes a share by 10 to 60% of itself, and typically moves a centre by 0.1 eV, or by 0.3 for an early metal's d and 0.7 for a metal's p."}, "notes": ["Our DFT code projects the states on free atoms' orbitals, made orthogonal by Löwdin's method, and our own script averages over energy, so counts and shares are approximate.", "A shell's centre is the mean energy of the middle 80% of its filled states, over all its element's atoms, and its marks are the means around their 10% and 90% points. Its count includes its share of the bonds, so a formally empty shell has one too.", "Energies are from the Fermi level, and states are counted down to −17 eV. A shell may have gaps between its marks, so its centre is a mean and needn't be a level. Weight in a distant band can pull a mark far out, and the centre too.", "Densities of states are of both spins, and are converged to about 5%, except beside narrow peaks and in dips. Those at the Fermi level are averaged over about 0.1 eV, so beside a steep edge they take in its tail.", "The rest of the states lies in shells that aren't named, such as most elements' outer s, or in no orbital, as between the atoms. Most metals' empty p shells aren't projected on, so their neighbours' counts and shares take in part of that weight.", "The d shell of Y is wide enough to take in part of the neighbours' states, so its weight in the filled states and at the Fermi level can be too high."], "values": {"filled_shells": {"Y 4d": {"electrons_per_atom": 2.3, "centre_eV": -3.27, "lower_mark_eV": -9.3, "upper_mark_eV": -0.9}, "Si 3p": {"electrons_per_atom": 2.6, "centre_eV": -4.97, "lower_mark_eV": -9.3, "upper_mark_eV": -2.6}, "B 2p": {"electrons_per_atom": 2.8, "centre_eV": -4.62, "lower_mark_eV": -9.1, "upper_mark_eV": -2.0}}, "states_at_the_fermi_level_per_eV_per_atom": 0.16, "mean_states_per_eV_per_atom_in_ranges_from_the_fermi_level": {"−1.5 to 0 eV": 0.19, "−0.3 to 0 eV": 0.11, "0 to 0.3 eV": 0.24, "0 to 1.5 eV": 0.38}, "shares_at_the_fermi_level_percent": {"Y 4d": 48, "B 2p": 21, "Si 3p": 16, "the rest": 16}, "states_at_the_fermi_level_per_eV_per_atom_of_its_element": {"Y 4d": 0.23, "Si 3p": 0.076, "B 2p": 0.1}}, "structure": {"cell": {"a": 3.555, "c": 4.136}, "sites": [["Y", "1a", 0, 0, 0], ["Si", "1d", "1/3", "2/3", 0.5], ["B", "1f", "2/3", "1/3", 0.5]], "relaxed_in": "r²SCAN", "starting_structure": "a calculated one, made by putting other elements into a structure from the Materials Project or the Crystallography Open Database and relaxing it with the learned potential PET-OMat"}, "ground_state": {"method": "r²SCAN", "program": "our DFT code", "energy_above_hull_meV_per_atom": 27, "magnetic_order": "none"}, "notes_on_the_results": {"notes": ["Within 1.5 eV of the Fermi level the density of states, per eV and atom and averaged over about 0.1 eV, is highest (0.58) at +0.85 eV. Within 1.5 eV of the Fermi level it is lowest (0.084) at −0.35 eV."]}, "run_times": {"this_property": ["Our DFT code, r²SCAN single point with density of states (3 atoms, 1,296 k-points, 7,056-point k-mesh for the density of states): 16 s on 4 vCPUs (AMD EPYC)."]}}